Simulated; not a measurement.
{"series": "Exchange of X in Rh(C2H4)2X with NH3, in the gas", "what_changes": "the ligand X", "about": "These values are gathered from the members' own records, and the series may have further members that aren't given here. A pair of members is compared in the methods that have both. The methods disagree on it if two put it in opposite orders, each by more than any stated margin, and it's otherwise too close to tell if one is within that margin. Signs are counted likewise. A percentage is null where the mean size is within the margin. Agreement between methods doesn't show that they're right.", "quantities": [{"quantity": "the reaction's enthalpy at 298 K, in kJ/mol", "methods_and_checks": ["Single points, in Gaussian bases, on PBE0-D3(BJ) structures, with shared vibrational and spin–orbit terms. CCSD(T) is in a triple-zeta basis, with MP2's correction to quadruple zeta. A member may never have been made. The check that follows covers only the members that are marked as within it. On 30 measured exchange enthalpies (nearly all the mean, per ligand, of replacing all of a centre's halides, methyls or hydrides with HF or water), ωB97M-V is off by a mean of 5 kJ/mol (11%), and passes the marks that were set beforehand."], "members": [{"member": "RhCp(C2H4)2 (X = Cp)", "ωB97M-V": 208.4, "PBE0-D3(BJ)": 203.5, "r²SCAN-D4": 195.7, "ωB97M(2)": 233.4, "CCSD(T)": 215.4}, {"member": "Rh(MeCp)(C2H4)2 (X = MeCp, methylcyclopentadienyl)", "ωB97M-V": 210.6, "PBE0-D3(BJ)": 204.5, "r²SCAN-D4": 196.7, "ωB97M(2)": 236.9, "CCSD(T)": 219.3}, {"member": "Rh(EtCp)(C2H4)2 (X = EtCp, ethylcyclopentadienyl)", "ωB97M-V": 212.1, "PBE0-D3(BJ)": 206.1, "r²SCAN-D4": 197.7, "ωB97M(2)": 238.6, "CCSD(T)": 221.1}, {"member": "Rh(allyl)(C2H4)2 (X = allyl, allyl)", "ωB97M-V": 108.1, "PBE0-D3(BJ)": 105.1, "r²SCAN-D4": 102.2, "ωB97M(2)": 122.4, "CCSD(T)": 110.7}, {"member": "Rh(acac)(C2H4)2 (X = acac, acetylacetonato)", "ωB97M-V": 172.6, "PBE0-D3(BJ)": 158.1, "r²SCAN-D4": 164.7, "ωB97M(2)": 180.8, "CCSD(T)": 174.2}, {"member": "Rh(hfac)(C2H4)2 (X = hfac, hexafluoroacetylacetonato)", "ωB97M-V": 194.2, "PBE0-D3(BJ)": 180.3, "r²SCAN-D4": 187.0, "ωB97M(2)": 200.6, "CCSD(T)": 193.6}, {"member": "Rh(thd)(C2H4)2 (X = thd, 2,2,6,6-tetramethyl-3,5-heptanedionato)", "ωB97M-V": 171.6, "PBE0-D3(BJ)": 157.5, "r²SCAN-D4": 164.2, "ωB97M(2)": 180.7}, {"member": "Rh(Me-amd)(C2H4)2 (X = Me-amd, N,N'-dimethylacetamidinato)", "ωB97M-V": 128.4, "PBE0-D3(BJ)": 123.0, "r²SCAN-D4": 123.9, "ωB97M(2)": 142.9, "CCSD(T)": 138.9}, {"member": "Rh(iPr-amd)(C2H4)2 (X = iPr-amd, N,N'-diisopropylacetamidinato)", "ωB97M-V": 124.1, "PBE0-D3(BJ)": 115.8, "r²SCAN-D4": 113.7, "ωB97M(2)": 138.0, "CCSD(T)": 136.2}], "agreement": {"margin": 4.0, "all methods": {"on_each_member's_sign": {"agree": 9, "disagree": 0}, "on_each_pair's_order": {"agree": 31, "disagree": 0, "too_close_to_tell": 5}}, "PBE0-D3(BJ) against ωB97M-V": {"on_each_member's_sign": {"agree": 9, "disagree": 0}, "on_each_pair's_order": {"agree": 32, "disagree": 0, "too_close_to_tell": 4}, "mean_difference": -8.47, "mean_absolute_difference_as_percent_of_the_mean_size": 5.0, "mean_absolute_difference_in_changes_between_members_as_percent_of_their_mean_size": 10.8}, "r²SCAN-D4 against ωB97M-V": {"on_each_member's_sign": {"agree": 9, "disagree": 0}, "on_each_pair's_order": {"agree": 32, "disagree": 0, "too_close_to_tell": 4}, "mean_difference": -9.37, "mean_absolute_difference_as_percent_of_the_mean_size": 5.5, "mean_absolute_difference_in_changes_between_members_as_percent_of_their_mean_size": 9.0}, "ωB97M(2) against ωB97M-V": {"on_each_member's_sign": {"agree": 9, "disagree": 0}, "on_each_pair's_order": {"agree": 32, "disagree": 0, "too_close_to_tell": 4}, "mean_difference": 16.0, "mean_absolute_difference_as_percent_of_the_mean_size": 9.4, "mean_absolute_difference_in_changes_between_members_as_percent_of_their_mean_size": 19.5}, "CCSD(T) against ωB97M-V": {"on_each_member's_sign": {"agree": 8, "disagree": 0}, "on_each_pair's_order": {"agree": 24, "disagree": 0, "too_close_to_tell": 4}, "mean_difference": 6.36, "mean_absolute_difference_as_percent_of_the_mean_size": 3.8, "mean_absolute_difference_in_changes_between_members_as_percent_of_their_mean_size": 10.9}}}, {"quantity": "the saddle point's enthalpy over the separate reactants at 298 K, in kJ/mol", "methods_and_checks": ["Single points, in Gaussian bases, on PBE0-D3(BJ) structures, with shared vibrational and spin–orbit terms. CCSD(T) is in a triple-zeta basis, with MP2's correction to quadruple zeta. A member may never have been made. The check that follows covers only the members that are marked as within it. A check on 9 measured activation energies (of β-hydride elimination from alkyls of B, Al and Ga, and of the decay of SiH4, Si2H6 and GeH4) missed its marks, as only 5 gave a saddle in PBE0. With ωB97M-V added for such saddles, 9 of the same cases give one, and ωB97M-V is off by a mean of 10 kJ/mol (6.3%), and most on Si2H6, whose saddle lies under its products. Its changes between like molecules are 83% off, and too few are clear for a verdict. Any complex of the two reactants isn't calculated here. Where a Lewis acid meets a base such as NH3 or H2O, the barrier from their complex can be higher by 100 kJ/mol or more."], "members": [{"member": "RhCp(C2H4)2 (X = Cp)", "note": "In enthalpy the saddle lies below the separate products, so parting those takes more than this barrier.", "ωB97M-V": 165.2, "PBE0-D3(BJ)": 155.7, "r²SCAN-D4": 140.2, "ωB97M(2)": 177.7, "CCSD(T)": 168.5}, {"member": "Rh(MeCp)(C2H4)2 (X = MeCp, methylcyclopentadienyl)", "note": "In enthalpy the saddle lies below the separate products, so parting those takes more than this barrier.", "ωB97M-V": 165.9, "PBE0-D3(BJ)": 154.3, "r²SCAN-D4": 137.7, "ωB97M(2)": 175.5, "CCSD(T)": 167.1}, {"member": "Rh(EtCp)(C2H4)2 (X = EtCp, ethylcyclopentadienyl)", "note": "In enthalpy the saddle lies below the separate products, so parting those takes more than this barrier.", "ωB97M-V": 166.1, "PBE0-D3(BJ)": 156.3, "r²SCAN-D4": 140.4, "ωB97M(2)": 177.9, "CCSD(T)": 168.8}, {"member": "Rh(allyl)(C2H4)2 (X = allyl, allyl)", "note": "In enthalpy the saddle lies below the separate products, so parting those takes more than this barrier.", "ωB97M-V": 94.1, "PBE0-D3(BJ)": 75.4, "r²SCAN-D4": 62.4, "ωB97M(2)": 96.1, "CCSD(T)": 93.5}, {"member": "Rh(Me-amd)(C2H4)2 (X = Me-amd, N,N'-dimethylacetamidinato)", "note": "In enthalpy the saddle lies below the separate products, so parting those takes more than this barrier.", "ωB97M-V": 1.5, "PBE0-D3(BJ)": -8.6, "r²SCAN-D4": -10.6, "ωB97M(2)": 3.9, "CCSD(T)": 3.2}, {"member": "Rh(iPr-amd)(C2H4)2 (X = iPr-amd, N,N'-diisopropylacetamidinato)", "note": "In enthalpy the saddle lies below the separate products, so parting those takes more than this barrier.", "ωB97M-V": 8.1, "PBE0-D3(BJ)": -2.1, "r²SCAN-D4": -7.3, "ωB97M(2)": 9.7, "CCSD(T)": 10.5}], "agreement": {"margin": 4.0, "all methods": {"on_each_member's_sign": {"agree": 4, "disagree": 1, "too_close_to_tell": 1}, "on_each_pair's_order": {"agree": 11, "disagree": 0, "too_close_to_tell": 4}}, "PBE0-D3(BJ) against ωB97M-V": {"on_each_member's_sign": {"agree": 4, "disagree": 0, "too_close_to_tell": 2}, "on_each_pair's_order": {"agree": 12, "disagree": 0, "too_close_to_tell": 3}, "mean_difference": -11.6, "mean_absolute_difference_as_percent_of_the_mean_size": 11.6, "mean_absolute_difference_in_changes_between_members_as_percent_of_their_mean_size": 3.8}, "r²SCAN-D4 against ωB97M-V": {"on_each_member's_sign": {"agree": 4, "disagree": 1, "too_close_to_tell": 1}, "on_each_pair's_order": {"agree": 11, "disagree": 0, "too_close_to_tell": 4}, "mean_difference": -23.0, "mean_absolute_difference_as_percent_of_the_mean_size": 23.0, "mean_absolute_difference_in_changes_between_members_as_percent_of_their_mean_size": 10.0}, "ωB97M(2) against ωB97M-V": {"on_each_member's_sign": {"agree": 5, "disagree": 0, "too_close_to_tell": 1}, "on_each_pair's_order": {"agree": 12, "disagree": 0, "too_close_to_tell": 3}, "mean_difference": 6.65, "mean_absolute_difference_as_percent_of_the_mean_size": 6.6, "mean_absolute_difference_in_changes_between_members_as_percent_of_their_mean_size": 6.7}, "CCSD(T) against ωB97M-V": {"on_each_member's_sign": {"agree": 5, "disagree": 0, "too_close_to_tell": 1}, "on_each_pair's_order": {"agree": 12, "disagree": 0, "too_close_to_tell": 3}, "mean_difference": 1.78, "mean_absolute_difference_as_percent_of_the_mean_size": 2.0, "mean_absolute_difference_in_changes_between_members_as_percent_of_their_mean_size": 1.8}}}]}